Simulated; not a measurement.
{"formula": "Ho7PtI12", "space_group": "R-3", "property": "surface energy and band edges", "of": {"face": "(1 0 -1 0)", "termination": "I, with I at 1.07 Å, I at 1.72 Å, Ho at 2.07 Å, I at 2.42 Å, Ho at 2.67 Å, I at 3.13 Å, I at 3.50 Å, Ho at 3.60 Å and HoPt at 4.20 Å beneath it as cut"}, "method": {"name": "r²SCAN+rVV10 on a slab", "program": "our DFT code", "known_error": "Magnets with a gap are untested, and on ten faces of other crystals ionisation energies were on average 0.8 eV too low in r²SCAN and 0.4 eV off in HSE06, and up to 1.7 and 1.1 too low."}, "notes": ["The slab was started in the crystal's magnetic order, and no other was tried at the face.", "The cut isn't flat, but goes round some atoms.", "The cut breaks 5.0 Ho–I (3.24 Å) bonds per nm², for the two new faces together.", "The slab's atoms weren't shaken in DFT, so any distortion that orders the orbitals at the face may have been missed. In our tests with a U on six faces whose ions have a choice of orbitals, shaking lowered two surface energies, by 12 and 23%.", "The band edges leave out the 4f levels of Ho, which may really lie in the gap and set the ionisation energy or the affinity.", "The slab is bare and stoichiometric. A learned potential (PET-OMat) chose its cut and starting positions, from which r²SCAN+rVV10 relaxed it, with its middle held. A reconstruction may have been missed.", "The values leave out spin–orbit coupling.", "The remaining notes are on the crystal's structure and ground state.", "Ho is calculated as trivalent, with its 4f electrons held in the core, so their moment and levels are left out. Its PAW file is pslibrary's, regenerated with an added f projector that was set by agreement with VASP.", "The ground state's values with spin–orbit coupling are our DFT code's without it, plus the changes that VASP finds in r²SCAN, since our DFT code can't add it with our PAW files that hold 4f electrons in the core.", "r²SCAN+rVV10 can choose the wrong magnetic order, or give one to a crystal that really has none."], "caution": "The crystal's structure or ground state is in some doubt; see the notes after the results.", "structure": {"cell": {"a": 15.391, "c": 10.447}, "sites": [["Ho", "3a", 0, 0, 0], ["Ho", "18f", 0.0446, 0.1593, 0.3516], ["Pt", "3b", 0, 0, 0.5], ["I", "18f", 0.0184, 0.5865, 0.161], ["I", "18f", 0.0524, 0.1858, 0.8417]], "relaxed_in": "r²SCAN+rVV10", "starting_structure": "a calculated one from the Materials Project", "slab": {"atoms": 120, "thickness_A": 26.7, "surface_cell": {"a": 10.45, "b": 15.39, "gamma": 90.0}}}, "values": {"surface_energy_J_per_m2": 0.29, "ionisation_energy_eV": 3.71, "electron_affinity_eV": 3.5, "gap_at_face_eV": 0.21, "tensile_surface_stress_averaged_over_directions_N_per_m": 0.0, "outer_atoms_move_out_from_slab_middle_A": {"I": -0.03}}, "ground_state": {"method": "r²SCAN+rVV10", "program": "our DFT code", "energy_above_hull_meV_per_atom": 7, "magnetic_order_without_4f_moments": "antiferromagnetic"}, "notes_on_the_results": {"notes": ["A calculation of the band edges in HSE06 failed.", "The remaining notes are on the crystal's structure and ground state.", "The spins lie 9.5 Å or more apart and hardly couple, so they would be paramagnetic at all but the lowest temperatures.", "The ground state's band edges weren't searched for again with spin–orbit coupling, so its gap with that may be too wide.", "In r²SCAN+rVV10, a gap as narrow as this crystal's is often half the real one, or less."]}, "run_times": {"this_property": ["The learned potential PET-OMat, first guess at the structure, which DFT may not use (40 atoms): 8 s on 4 vCPUs (Intel Xeon).", "The learned potential PET-OMat, screening and relaxations of candidate slabs, 4 runs: from 95 s (at most 96 atoms, 1 face) to 6.8 min (at most 133 atoms, 7 faces) on 16 vCPUs, summing to 14 min.", "Our DFT code, r²SCAN+rVV10 relaxation in a fixed cell, 2 runs (spin-polarised, cell with vacuum, 6 steps): 3.9 min (80 atoms, 3 k-points) and 13 min (40 atoms, 9 k-points) on 16 vCPUs.", "Our DFT code, r²SCAN+rVV10 relaxation in a fixed cell, 4 runs (spin-polarised, cell with vacuum): from 2.8 min (80 atoms, 9 k-points, 4 steps) to 8.7 min (120 atoms, 6 k-points, 5 steps) on 32 vCPUs (AMD EPYC), summing to 25 min.", "Our DFT code, r²SCAN+rVV10 single point, 10 runs (spin-polarised): from 28 s (40 atoms, 24 k-points) to 21 min (40 atoms, 198 k-points) on 16 vCPUs, summing to 48 min.", "Our DFT code, r²SCAN+rVV10 single point, 4 runs (120 atoms, spin-polarised, cell with vacuum): from 5.1 min (6 k-points) to 62 min (18 k-points) on 32 vCPUs, summing to 82 min.", "Our DFT code, r²SCAN+rVV10 single point with band energies, 3 runs (spin-polarised): from 26 s (40 atoms, 18 k-points, bands at 1 k-point) to 11 min (80 atoms, 9 k-points, bands at 14 k-points, cell with vacuum) on 16 vCPUs, summing to 12 min.", "Our DFT code, r²SCAN+rVV10 single point with band energies, 2 runs (120 atoms, 6 k-points, spin-polarised, cell with vacuum): 8.6 min (bands at 10 k-points) and 9.6 min (bands at 14 k-points) on 32 vCPUs (AMD EPYC).", "Our DFT code, HSE06 single point with band energies, 2 runs (40 atoms, 4 k-points, spin-polarised): 1.7 h (bands at 3 k-points) and 3.8 h (bands at 8 k-points) on 32 vCPUs (AMD EPYC).", "Our DFT code, PBEsol+U single point (40 atoms, 4 k-points, spin-polarised): 32 s on 16 vCPUs (AMD EPYC).", "Our DFT code, HSE06 single point, 2 runs (40 atoms, 4 k-points, spin-polarised): 19 min and 43 min (cell with vacuum) on 32 vCPUs (AMD EPYC).", "Our DFT code, HSE06 single point, out of memory, 2 runs (80 atoms, spin-polarised, cell with vacuum): 17 s (4 k-points) and 18 s (2 k-points) on 16 vCPUs.", "Together these used 303 vCPU-hours.", "These runs were for 4 cuts of its faces together."]}}